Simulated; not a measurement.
{"subject": "Diffusion of one Cu adatom on Ni(111) under 1.5% of biaxial tension", "series": ["Adatoms on Ni(111) under 1.5% of biaxial tension, in which the adatom changes", "Cu adatoms on Ni(111), under strain, in which the biaxial strain changes"], "substrate": "The cell has Ni₆₄ and one adatom, in 10.20 × 10.20 Å at 60°, and is 22.0 Å high. It was cut from the fcc crystal (a = 3.554 Å in RPBE), with close-packed rows along x, and its lowest 32 atoms are held. In RPBE the slab's moments of over 0.3 μB are all parallel. The clean slab was relaxed in each semilocal method, also from one random shake, which found nothing lower by over 0.02 eV. No other reconstruction was tried, whatever the real face does.", "method": {"RPBE": "Plane-wave PAW in the DFT code, with a cutoff of 420 eV (the middle of a smooth one), 3 × 3 k-points centred on Γ, Gaussian smearing of 0.15 eV extrapolated to zero, and a dipole correction. Spin is collinear, with a free moment. Each site and saddle is converged to 0.03 eV/Å on DFT's own forces, and each saddle's DFT curvature along its path is negative or nearly zero, unless a doubt says otherwise. Forces had an SCF tolerance of 1e-6 eV an atom, which is looser than the default. Each energy had the default, and the program's search for lower electronic states. In a magnetic slab that search keeps the order of the slab's moments.", "r²SCAN+rVV10": "Converged in the same way at its own lattice constant (-2.5%), with a cutoff of 510 eV. Its points began at RPBE's, and it had no search of its own for other sites or paths.", "search": "The learned potential PET-OMat-S v1.0.0, corrected to this case's 9 RPBE points, proposed the structures. From 6 unlike places it found 2 sites and traced 1 path between sites, and 4 exchanges with one surface atom, of which DFT followed the lowest if it came within about 0.6 eV of the hops. Every energy here is DFT's, but which sites a saddle joins, and the stability of each point in other directions, rest on that corrected potential. An exchange that DFT didn't follow can still end far below the adatom's lowest site.", "left_out": "The energies have no zero-point or thermal part, and no spin–orbit coupling. The cell is neutral, and the surface has no defects but those named."}, "known_errors": ["No measurement on a strained, capped, alloyed or partly covered metal was compared. Against 87 measured barriers on flat faces, mostly of metals, r²SCAN+rVV10's median error is 26% (0.08 eV), more often too high than too low, which misses our mark of 20%. Between cases that share an adatom or a substrate and differ by over 0.1 eV, it has the right order in 169 of 186 pairs, with a mean error of 47% of the mean difference. The measurements have errors too, and those of different laboratories sometimes differ severalfold. On the 67 that all three have, the median errors are 25% in r²SCAN+rVV10, 26% in PBEsol and 19% in RPBE.", "Against 26 measured adsorption energies of metal atoms, nearly all on metals, r²SCAN+rVV10's median error is 26% (0.53 eV; always guessing the measured median gives 15%), and it binds too strongly in 21. That misses our mark of 10%.", "A harder search from other starts, begun on another potential, was made for 24 random cases of this sort. It changed none of 31 barriers by over 0.03 eV, and 2 more had a value in only one of the searches. Rearranged structures are only met by chance, and it met one over 0.1 eV below the usual search's lowest in 1 of those cases. In one its lowest site was 1.6 eV (20%) higher.", "In 15 random cases on flat metals, two more layers with a finer k-mesh and more vacuum changed barriers by a mean of 0.01 eV (2% of their mean size) and at most 0.03 eV, and adsorption energies by a mean of 0.04 eV (1% or less of their mean size) and at most 0.14 eV. In 1 case the larger cell gave no barrier. In one more the two cells' lowest sites were unlike structures, 2.8 eV apart.", "In 11 random cases on flat metals, a wider cell changed barriers by a mean of 0.01 eV (3% of their mean size) and at most 0.07 eV, and adsorption energies by a mean of 0.04 eV (1% of their mean size) and at most 0.11 eV. In one more the two cells' lowest sites were unlike structures, 1.1 eV apart."], "meanings": "An adsorption energy is from the clean slab and the free atom, and is negative where the atom binds. A barrier for hopping is the highest saddle on the lowest route that was found from the adatom's lowest site to a copy of it, less that site's energy. A structure counts as rearranged, and not as a site, if an atom of the slab has left its place, or if the adatom lies over 2 Å below where it would touch the slab from above (by covalent radii).", "energies_eV": {"barrier for hopping, in the easiest direction": {"RPBE": 0.069, "r²SCAN+rVV10": 0.093}, "adsorption energy": {"RPBE": -2.537, "r²SCAN+rVV10": -3.36}}, "rates_per_second": {"about": "At 25, 100, 250 and 400 °C, for crossing one copy of that saddle from the site that its barrier counts from, by transition-state theory with no tunnelling or recrossing. Every method takes RPBE's prefactors, which treat the adatom alone, on a held slab, as a quantum harmonic oscillator. The prefactors haven't been checked against measurements, and an error of 0.1 eV in a barrier changes a rate 49-fold at 25 °C and 5.6-fold at 400 °C.", "hopping, in the easiest direction": {"prefactor": "1.8e12, 1.8e12, 1.8e12, 1.8e12 (from vibrations of 2.4, 2.4 and 5.3 THz at the site, and 3.2 and 5.3 THz across the saddle)", "RPBE": "1.2e11, 2.1e11, 3.8e11, 5.4e11", "r²SCAN+rVV10": "4.7e10, 9.8e10, 2.2e11, 3.5e11"}}, "routes_in_RPBE": {"barrier for hopping, in the easiest direction": "Routes of this height span the whole plane. On the corrected potential one of them has 2 moves, of 1.5 and 1.5 Å, and advances by (-1.3, 2.2) Å."}, "sites_and_saddles_in_RPBE": {"lowest site": {"place": "an fcc hollow (above no atom of the second layer)", "nearest_neighbours_A": "3 Ni at 2.41", "height_over_the_clean_slab's_outermost_atom_A": 1.89, "most_displaced_atom_of_the_slab": "Ni, by 0.04 Å", "adatom's_Bader_charge_e": 0.06, "adatom's_Hirshfeld_moment_muB_along_the_top_layer's": 0.04, "change_in_the_work_function_eV": -0.36, "atoms_around_the_adatom_A": "Cu 0.00 0.00 0.00; Ni -1.30 -0.75 -1.88; Ni 0.00 1.51 -1.88; Ni 1.31 -0.75 -1.88; Ni -2.55 1.47 -1.87; Ni 0.00 -2.94 -1.87; Ni 2.55 1.47 -1.87; Ni -1.27 0.74 -3.89; Ni 0.00 -1.47 -3.89; Ni 1.28 0.74 -3.89"}, "saddle of the hop": {"energy_over_the_lowest_site_eV": 0.069, "place": "a bridge", "nearest_neighbours_A": "2 Ni at 2.35, 1 Ni at 2.81", "height_over_the_clean_slab's_outermost_atom_A": 1.89, "most_displaced_atom_of_the_slab": "Ni, by 0.08 Å", "adatom's_Bader_charge_e": 0.06, "adatom's_Hirshfeld_moment_muB_along_the_top_layer's": 0.04, "change_in_the_work_function_eV": -0.36, "adatom's_rough_share_of_the_motion_along_the_path": 0.98, "atoms_around_the_adatom_A": "Cu 0.00 0.00 0.00; Ni -1.34 0.03 -1.93; Ni 1.35 0.03 -1.93; Ni 0.00 -2.13 -1.83; Ni 0.00 2.20 -1.84; Ni -2.56 -2.18 -1.88; Ni 2.56 -2.18 -1.88; Ni -2.56 2.25 -1.88; Ni 2.56 2.25 -1.88; Ni 0.00 -0.70 -3.90"}, "other site 1": {"energy_over_the_lowest_site_eV": 0.019, "place": "an hcp hollow (above an atom of the second layer)", "nearest_neighbours_A": "3 Ni at 2.41", "height_over_the_clean_slab's_outermost_atom_A": 1.89, "most_displaced_atom_of_the_slab": "Ni, by 0.03 Å", "adatom's_Bader_charge_e": 0.06, "adatom's_Hirshfeld_moment_muB_along_the_top_layer's": 0.04, "change_in_the_work_function_eV": -0.36, "atoms_around_the_adatom_A": "Cu 0.00 0.00 0.00; Ni -1.30 0.75 -1.89; Ni 1.30 0.75 -1.89; Ni 0.00 -1.50 -1.89; Ni 0.00 2.94 -1.88; Ni -2.55 -1.47 -1.88; Ni 2.55 -1.47 -1.88; Ni 0.00 0.00 -3.90"}}, "clean_surface": {"work_function_eV": {"RPBE": 4.81, "r²SCAN+rVV10": 4.9}, "top_layer's_d_band_centre_from_the_Fermi_level_eV": {"RPBE": {"Ni": -1.37}}, "largest_Hirshfeld_moment_of_an_atom_muB": {"RPBE": 0.71, "r²SCAN+rVV10": 0.85}}, "free_atom": {"moment_muB": {"RPBE": 1.0, "r²SCAN+rVV10": 1.0}}, "run_times": ["r²SCAN+rVV10 relaxation of a bulk metal in the DFT code (1 atoms): 9 s on 8 vCPUs (AMD EPYC).", "r²SCAN+rVV10 relaxation of a clean slab (64 atoms): 590 s on 16 vCPUs (AMD EPYC).", "RPBE relaxation of a bulk metal in the DFT code (1 atoms): 8 s on 8 vCPUs (AMD EPYC).", "RPBE relaxation of a clean slab, 2 runs (64 atoms): 48 to 397 s each on 16 vCPUs (AMD EPYC, Intel Xeon).", "search for sites and paths on the learned potential PET-OMat-S v1.0.0 (65 atoms): 126 s on 8 vCPUs (AMD EPYC).", "RPBE single points that steer the search in the DFT code, 3 runs (65 atoms): 91 to 171 s each on 16 vCPUs (Intel Xeon 6975P-C).", "search for sites and paths on the learned potential PET-OMat-S v1.0.0, corrected to the DFT points so far, 2 runs (65 atoms): 135 to 140 s each on 8 vCPUs (AMD EPYC, Intel Xeon).", "RPBE points that settle a minimum, and its search for lower states, in the DFT code, 2 runs (65 atoms): 362 to 492 s each on 16 vCPUs (Intel Xeon).", "RPBE points that settle a saddle, and its search for lower states, in the DFT code (65 atoms): 232 s on 16 vCPUs (AMD EPYC).", "RPBE single point of a clean slab, with the search for lower states, in the DFT code (64 atoms): 233 s on 16 vCPUs (Intel Xeon).", "RPBE states of a free atom in the DFT code (1 atoms): 11 s on 8 vCPUs (AMD EPYC).", "RPBE single points for the adatom's vibrations in the DFT code, 2 runs (65 atoms): 371 to 540 s each on 16 vCPUs (AMD EPYC 9755, Intel Xeon 6975P-C).", "r²SCAN+rVV10 single point of a clean slab, with the search for lower states, in the DFT code (64 atoms): 931 s on 16 vCPUs (Intel Xeon).", "r²SCAN+rVV10 states of a free atom in the DFT code (1 atoms): 30 s on 8 vCPUs (AMD EPYC).", "r²SCAN+rVV10 points that settle a minimum, and its search for lower states, in the DFT code, 2 runs (65 atoms): 675 to 875 s each on 16 vCPUs (Intel Xeon).", "r²SCAN+rVV10 points that settle a saddle, and its search for lower states, in the DFT code (65 atoms): 811 s on 16 vCPUs (Intel Xeon)."]}